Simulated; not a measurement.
{"formula": "La8Sb3P3", "space_group": "C2", "property": "relaxed structure and formation energy", "method": {"name": "r²SCAN+rVV10", "program": "dft"}, "notes": ["A learned potential took the relaxation's first steps, and DFT finished it. No distortion of lower symmetry was looked for, except any that an order of spins or orbitals brings, so the crystal may be unstable against one.", "The values with spin–orbit coupling rest on a further run, with no atom moved and the spins started along c. All the others leave it out.", "The hull is built from a list of measured and predicted phases of these elements, in the same method. Most of those were relaxed by a learned potential and then loosely by DFT, which in a few left the potential's cell as it was.", "The states at the Fermi level are averaged over about 0.1 eV.", "A label such as La1 counts that element's sites, in the structure's order.", "Our list of phases has no other structure of this formula, so none was compared."], "caution": "Some of these results are doubtful; see the notes after them.", "structure": {"cell": {"a": 13.15, "b": 9.295, "c": 9.302, "beta": 133.96}, "sites": [["La", "4c", 0.0759, 0, 0.4011], ["La", "4c", 0.0814, 0.6163, 0.2769], ["La", "4c", 0.161, 0.3748, 0.7135], ["La", "4c", 0.1916, 0.228, 0.1386], ["Sb", "2a", 0, 0.9195, 0], ["Sb", "4c", 0.2437, 0.5548, 0.1098], ["P", "2b", 0, 0.6887, 0.5], ["P", "4c", 0.128, 0.3053, 0.3737]], "relaxed_in": "r²SCAN+rVV10", "before_relaxation": {"source": "a guess, made by putting other elements into another crystal's structure, and relaxing or resizing it with learned potentials", "space_group": "C2", "cell": {"a": 13.212, "b": 9.343, "c": 9.342, "beta": 134.28}, "sites": [["La", "4c", 0.0755, 0, 0.3972], ["La", "4c", 0.0795, 0.6246, 0.2764], ["La", "4c", 0.1667, 0.3838, 0.7246], ["La", "4c", 0.1887, 0.2376, 0.1349], ["Sb", "2a", 0, 0.9293, 0], ["Sb", "4c", 0.2456, 0.5627, 0.1162], ["P", "2b", 0, 0.686, 0.5], ["P", "4c", 0.1277, 0.3103, 0.3778]]}}, "values": {"formation_energy_eV_per_atom": -1.416, "energy_above_hull_meV_per_atom": 61, "cohesive_energy_eV_per_atom": 5.19, "band_gap_eV": 0.0, "states_at_fermi_level_per_eV_per_atom": 0.83, "unenhanced_sommerfeld_coefficient_mJ_per_K2_per_mol_of_atoms": 1.97, "density_g_per_cm3": 6.37, "volume_Å3_per_atom": 29.23, "magnetic_order": "ferromagnetic", "kind_of_order_is_decided_in_this_method": false, "net_moment_μB_per_formula_unit": 0.6, "formation_energy_with_spin_orbit_eV_per_atom": -1.418, "band_gap_with_spin_orbit_eV": 0.0, "states_at_fermi_level_with_spin_orbit_per_eV_per_atom": 0.83, "dimensions_of_bonding": 3, "is_polar": true, "nearest_neighbours_Å": {"La–P": 2.92, "La–Sb": 3.17}, "neighbours": {"La1": "3 P (1 at 2.97 and 2 at 3.39 Å), 3 Sb (1 at 3.20, 1 at 3.21 and 1 at 3.41 Å) and 4 La at 3.42 to 3.99 Å", "La2": "3 P (1 at 2.96, 1 at 3.00 and 1 at 3.32 Å), 3 Sb (1 at 3.19 and 2 at 3.45 Å) and 7 La at 3.42 to 4.13 Å", "La3": "3 P (1 at 2.95, 1 at 3.33 and 1 at 3.35 Å), 3 Sb (1 at 3.20, 1 at 3.26 and 1 at 3.47 Å) and 4 La at 3.22 to 3.95 Å", "La4": "3 P (1 at 2.92, 1 at 2.99 and 1 at 3.62 Å), 3 Sb (1 at 3.17, 1 at 3.37 and 1 at 3.42 Å) and 4 La at 3.57 to 3.99 Å", "Sb1": "8 La at 3.21 to 3.45 Å", "Sb2": "8 La at 3.17 to 3.47 Å", "P1 and P2": "8 La at 2.92 to 3.62 Å"}, "lowest_mixture_of_other_formulas": [{"formula": "La6SbP4", "space_group": "Cmcm", "share_of_atoms": 0.589, "formation_energy_eV_per_atom": -1.641, "structure_is_from": "Alexandria"}, {"formula": "La4Sb3", "space_group": "I-43d", "share_of_atoms": 0.25, "formation_energy_eV_per_atom": -1.338, "structure_is_from": "the Materials Project"}, {"formula": "La2Sb", "space_group": "I4/mmm", "share_of_atoms": 0.161, "formation_energy_eV_per_atom": -1.091, "structure_is_from": "the Materials Project"}], "energy_above_that_mixture_meV_per_atom": 61}, "notes_on_the_results": {"notes": ["Through their 3 P, La1 and La4 each share edges with 3 La, and corners with 15 La (La–P–La 63 to 166°). Through its 3 P, La2 shares edges with 5 La, and corners with 11 La (La–P–La 82 to 161°). Through its 3 P, La3 shares a face with 1 La, edges with 2 La, and corners with 14 La (La–P–La 68 to 162°). That count leaves out Sb.", "The formation energy is relative to double hcp La, rhombohedral Sb and black P (measured enthalpies usually start from red P or else from white P, which lies higher).", "The relaxed crystal is itself among the listed phases, one built by analogy with a form of La₈Bi₃Sb₃.", "The magnetic order is undecided, since a rougher run with opposed spins, which are slight within the atomic spheres, ended near or below parallel spins and wasn't followed up. DFT often gives a metal weak moments that the real one lacks, so this one's may not be real."], "on_the_method": {"known_error": "On compounds with a large volume per atom in our tests, it missed measured formation enthalpies by 0.06 eV per atom and volumes by 1.7% on average. Its competing phases and elements may have used any of our builds. Put on one zero, their energies agreed within 0.13 meV per atom in nine of ten, but about one magnetic run in fifty ended in another state."}}, "run_times": {"relaxation_and_ground_state": ["The learned potential PET-MAD, first guess at the structure, which DFT may not use (14 atoms): 9 s on 4 vCPUs (AMD EPYC).", "r²SCAN+rVV10 single point (14 atoms, 3×3×3 k-mesh, spin-polarised): 89 s on 4 vCPUs (Intel Xeon).", "r²SCAN+rVV10 single point, 9 runs (14 atoms): from 7 s (105 k-points, light settings) to 1.9 min (105 k-points, spin-polarised, light settings) on 16 vCPUs, summing to 7.6 min.", "r²SCAN+rVV10 relaxation, 2 runs (14 atoms, 105 k-points, spin-polarised, 7 steps): 4.3 to 5.6 min each on 16 vCPUs (Intel Xeon).", "r²SCAN+rVV10 single point with band energies (14 atoms, 6×6×6 k-mesh, bands at 171 k-points, spin-polarised): 1.7 min on 16 vCPUs (AMD EPYC).", "r²SCAN+rVV10 single point with density of states (14 atoms, 48 k-points, 384-point k-mesh for the density of states, spin-polarised): 41 s on 16 vCPUs (AMD EPYC).", "r²SCAN+rVV10+SOC single point with density of states (14 atoms, 48 k-points, 384-point k-mesh for the density of states): 8.5 min on 16 vCPUs (Intel Xeon).", "Together these used 7.7 vCPU-hours."]}}